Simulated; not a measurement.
{"material": "amorphous Y₀.₆Al₀.₄O₁.₅ on GaN", "family": "amorphous insulators on GaN and silicon carbide", "design": {"channel": "GaN", "host": "Y", "guest": "Al", "share": 0.4, "nitrogen": 0}, "what": "one cell of amorphous Y₀.₆Al₀.₄O₁.₅", "formula": "Al17Y25O63", "method": "Quenched from the melt with the learned potential PET-MAD, which also gave the vibrations, and relaxed with its cell in r²SCAN (our DFT code). The gap with vibrations is from one snapshot, so its difference from the gap at rest is noisy. A gap is at Γ. It passes over one filled level for every 20 anions, and up to as many empty ones that are spread over fewer than ten atoms. The optical permittivity is from r²SCAN in VASP.", "check_against_measurements": {"summary": "Barriers for holes were compared with 18 photoemission values from three groups, mostly of simple oxides on GaN. A change of insulator within one group's values was 0.63 eV off, against 1.03 eV for predicting no change, but among the metal oxides alone it was hardly better than predicting no change. Barriers for electrons failed the same check (1.6 eV off, no better than no change), and oxynitrides, the interface's own dipole and the other properties are unchecked.", "properties": {"barrier for holes": {"bar": "missed, with an error in a change of 0.63 eV, where 0.5 was allowed and predicting no change gives 1.03", "least_change_taken_as_resolved": "0.65 eV"}}, "failed": {"barrier for electrons": "an error in a change of 1.63 eV, against a bar of 0.50 and 1.60 for predicting no change"}}, "known_limit": "Against 12 measured cases on GaN and SiC, ten of this method's conduction edges were within about 0.8 eV, as often high as low. MgO's was about 3 eV too low, and that of an oxide of Al and Ti 1.5 eV too high. So a change in the barrier for electrons between insulators was no better than predicting none.", "caveats": ["By our own rule, a cell is partly crystallised if its cations' strongest Bragg peak is over half a perfect crystal's. Glassy ones have 0.15 to 0.4 of it, and some lie between.", "The hybrid's gaps of these glasses can miss those of real films by about 2 eV either way. Silica's is 9.9 eV against a measured 8.9 (Afanas'ev and Stesmans, 2000), and MgO's barriers on GaN are 2.3 eV for holes and 0.1 for electrons, against a measured 1.2 and 2.8 (Supardan and colleagues, 2019)."], "quench_ps": 13.8, "partly_crystallised": false, "density_g_cm3": 4.198, "optical_permittivity_zz": 3.276, "gap_ev": {"r2scan": 4.194, "hse06": 5.218, "dielectric_dependent_pbe0": 6.466, "dielectric_dependent_pbe0_with_vibrations": 5.87}, "cations": {"Al": {"anions_around": 4.176, "median_bond_angstrom": 1.769}, "Y": {"anions_around": 6.24, "median_bond_angstrom": 2.292}}, "largest_force_left_ev_angstrom": 0.047, "structure_from_learned_potential": {"lattice_angstrom": [[11.344, 0.0, 0.0], [0.0, 11.344, 0.0], [0.0, 0.0, 11.344]], "sites_fractional": [["O", 0.1555, 0.1978, 0.6316], ["Al", 0.0684, 0.8397, 0.7479], ["Y", 0.7701, 0.9261, 0.2426], ["Y", 0.9867, 0.5747, 0.6535], ["Al", 0.2957, 0.6807, 0.6984], ["O", 0.6823, 0.6264, 0.0079], ["O", 0.4434, 0.4541, 0.0572], ["Al", 0.374, 0.3806, 0.1741], ["O", 0.1118, 0.988, 0.7211], ["O", 0.3342, 0.9141, 0.132], ["Y", 0.6085, 0.248, 0.4402], ["O", 0.3958, 0.2315, 0.1239], ["O", 0.5978, 0.0461, 0.5687], ["Al", 0.2344, 0.453, 0.8154], ["O", 0.2962, 0.7084, 0.0159], ["O", 0.7905, 0.4949, 0.6696], ["O", 0.8015, 0.7255, 0.201], ["O", 0.5117, 0.5497, 0.5722], ["O", 0.5447, 0.2392, 0.7693], ["Y", 0.1741, 0.7665, 0.157], ["O", 0.3046, 0.9615, 0.8946], ["O", 0.0981, 0.9544, 0.1612], ["Al", 0.8394, 0.3453, 0.6376], ["O", 0.5699, 0.4709, 0.8423], ["O", 0.5022, 0.785, 0.4518], ["O", 0.3991, 0.0679, 0.3235], ["O", 0.8902, 0.09, 0.2074], ["Y", 0.9302, 0.5937, 0.278], ["O", 0.0692, 0.7134, 0.3132], ["O", 0.5784, 0.1199, 0.0123], ["O", 0.6326, 0.2955, 0.2327], ["Y", 0.4153, 0.6089, 0.4156], ["Y", 0.082, 0.3331, 0.0512], ["Y", 0.3016, 0.1538, 0.4704], ["O", 0.3954, 0.801, 0.7019], ["O", 0.7514, 0.2455, 0.5644], ["O", 0.8109, 0.92, 0.0543], ["O", 0.924, 0.2183, 0.0121], ["Y", 0.471, 0.6097, 0.9497], ["O", 0.1476, 0.4523, 0.6873], ["Al", 0.3908, 0.9379, 0.7697], ["Y", 0.4462, 0.8769, 0.2948], ["O", 0.3012, 0.7479, 0.3157], ["O", 0.8635, 0.937, 0.641], ["O", 0.8586, 0.3131, 0.7868], ["O", 0.8848, 0.903, 0.4065], ["Y", 0.7908, 0.0619, 0.5161], ["Al", 0.6034, 0.4493, 0.2788], ["O", 0.9272, 0.6072, 0.8426], ["Y", 0.0249, 0.0375, 0.3295], ["Y", 0.4666, 0.405, 0.6919], ["Al", 0.5128, 0.1194, 0.6784], ["O", 0.1423, 0.4763, 0.9351], ["O", 0.9694, 0.389, 0.5667], ["Y", 0.2279, 0.1365, 0.8108], ["Y", 0.5741, 0.8545, 0.6148], ["O", 0.3136, 0.3192, 0.823], ["Al", 0.6888, 0.627, 0.1636], ["O", 0.152, 0.1555, 0.9927], ["O", 0.9239, 0.4544, 0.0256], ["Y", 0.8183, 0.3136, 0.1565], ["Y", 0.6289, 0.9474, 0.9565], ["O", 0.4959, 0.8085, 0.9491], ["O", 0.1634, 0.7217, 0.7666], ["O", 0.1699, 0.9862, 0.4772], ["Y", 0.52, 0.2935, 0.9537], ["Al", 0.3563, 0.8485, 0.9943], ["O", 0.9689, 0.8743, 0.8653], ["O", 0.7529, 0.4916, 0.2103], ["Al", 0.8156, 0.2186, 0.898], ["O", 0.811, 0.0694, 0.8615], ["O", 0.5683, 0.6112, 0.2598], ["Y", 0.2593, 0.0892, 0.1456], ["Al", 0.0827, 0.0613, 0.589], ["Y", 0.699, 0.5799, 0.5266], ["Al", 0.1142, 0.3417, 0.5824], ["Al", 0.8762, 0.8024, 0.5292], ["Al", 0.1348, 0.3301, 0.308], ["O", 0.1937, 0.3435, 0.4498], ["O", 0.3472, 0.5578, 0.7845], ["O", 0.5902, 0.9266, 0.1758], ["Y", 0.551, 0.123, 0.1965], ["Al", 0.0175, 0.5629, 0.9623], ["O", 0.1614, 0.1747, 0.2929], ["O", 0.7361, 0.831, 0.836], ["Y", 0.1672, 0.7816, 0.4577], ["O", 0.4515, 0.2461, 0.5538], ["O", 0.6852, 0.0839, 0.3477], ["O", 0.5376, 0.9859, 0.7779], ["O", 0.2669, 0.6495, 0.548], ["Al", 0.8402, 0.9341, 0.7911], ["O", 0.8912, 0.6353, 0.4708], ["O", 0.7174, 0.3148, 0.9773], ["O", 0.6647, 0.4288, 0.4203], ["O", 0.7291, 0.7669, 0.5646], ["Y", 0.8461, 0.7493, 0.982], ["O", 0.974, 0.1203, 0.4995], ["O", 0.3583, 0.063, 0.6753], ["Y", 0.7623, 0.479, 0.8741], ["Y", 0.9674, 0.0322, 0.0314], ["O", 0.9955, 0.3747, 0.25], ["O", 0.0185, 0.6761, 0.0667], ["O", 0.219, 0.3882, 0.1893], ["O", 0.4444, 0.4224, 0.3075], ["O", 0.015, 0.7741, 0.6062]]}, "structure_after_r2scan": {"lattice_angstrom": [[11.453, 0.069, -0.358], [0.069, 11.231, -0.084], [-0.358, -0.084, 11.357]], "sites_fractional": [["O", 0.1286, 0.193, 0.6443], ["Al", 0.0729, 0.8423, 0.7447], ["Y", 0.7829, 0.8982, 0.2284], ["Y", 0.986, 0.5773, 0.6505], ["Al", 0.2925, 0.6766, 0.7067], ["O", 0.7156, 0.6358, 0.9739], ["O", 0.4093, 0.4396, 0.0459], ["Al", 0.3629, 0.3756, 0.1734], ["O", 0.1265, 0.9825, 0.7198], ["O", 0.3641, 0.9223, 0.1483], ["Y", 0.5798, 0.3189, 0.4523], ["O", 0.3846, 0.2212, 0.1409], ["O", 0.603, 0.0316, 0.5745], ["Al", 0.235, 0.4477, 0.8194], ["O", 0.3121, 0.7185, 0.0267], ["O", 0.7795, 0.5048, 0.6673], ["O", 0.8151, 0.7082, 0.1995], ["O", 0.5174, 0.489, 0.559], ["O", 0.5418, 0.2234, 0.7862], ["Y", 0.1783, 0.7594, 0.1565], ["O", 0.3217, 0.9621, 0.9007], ["O", 0.1016, 0.9467, 0.1656], ["Al", 0.8316, 0.3562, 0.6407], ["O", 0.5682, 0.4644, 0.864], ["O", 0.5237, 0.7322, 0.4711], ["O", 0.3894, 0.0573, 0.3518], ["O", 0.8769, 0.076, 0.2034], ["Y", 0.9273, 0.564, 0.2852], ["O", 0.0746, 0.686, 0.3056], ["O", 0.5926, 0.1073, 0.0437], ["O", 0.6021, 0.3175, 0.174], ["Y", 0.3964, 0.591, 0.4333], ["Y", 0.0732, 0.3365, 0.0582], ["Y", 0.2851, 0.1398, 0.4891], ["O", 0.3967, 0.7928, 0.7058], ["O", 0.7258, 0.2668, 0.5735], ["O", 0.8106, 0.9072, 0.0413], ["O", 0.9237, 0.2175, 0.0265], ["Y", 0.4715, 0.605, 0.9745], ["O", 0.139, 0.4525, 0.6916], ["Al", 0.3849, 0.9352, 0.766], ["Y", 0.4513, 0.8732, 0.3291], ["O", 0.3023, 0.7493, 0.3335], ["O", 0.8992, 0.0079, 0.6429], ["O", 0.865, 0.314, 0.7871], ["O", 0.893, 0.8985, 0.3963], ["Y", 0.7735, 0.0928, 0.4984], ["Al", 0.5982, 0.4631, 0.2363], ["O", 0.9351, 0.6061, 0.8281], ["Y", 0.0207, 0.0408, 0.3321], ["Y", 0.4629, 0.3891, 0.7145], ["Al", 0.5091, 0.1172, 0.6728], ["O", 0.1506, 0.4706, 0.9391], ["O", 0.9559, 0.3913, 0.5667], ["Y", 0.2229, 0.1323, 0.8175], ["Y", 0.5947, 0.8517, 0.6407], ["O", 0.3093, 0.3105, 0.816], ["Al", 0.7162, 0.6145, 0.1248], ["O", 0.1449, 0.1483, 0.9961], ["O", 0.937, 0.4691, 0.0165], ["Y", 0.7984, 0.2796, 0.1711], ["Y", 0.6396, 0.9586, 0.9391], ["O", 0.5189, 0.8134, 0.9716], ["O", 0.1613, 0.7182, 0.7662], ["O", 0.1447, 0.9808, 0.4848], ["Y", 0.5318, 0.2893, 0.9772], ["Al", 0.3795, 0.8561, 0.009], ["O", 0.9716, 0.8865, 0.852], ["O", 0.7651, 0.4778, 0.1841], ["Al", 0.8248, 0.2245, 0.8998], ["O", 0.8114, 0.0742, 0.8692], ["O", 0.5705, 0.6006, 0.1603], ["Y", 0.2553, 0.0814, 0.1564], ["Al", 0.0451, 0.0585, 0.597], ["Y", 0.6856, 0.5988, 0.5187], ["Al", 0.0991, 0.3368, 0.5891], ["Al", 0.8815, 0.7887, 0.5025], ["Al", 0.1321, 0.3234, 0.3169], ["O", 0.1841, 0.3382, 0.4645], ["O", 0.3462, 0.5522, 0.7897], ["O", 0.6091, 0.9366, 0.2628], ["Y", 0.543, 0.1219, 0.2209], ["Al", 0.0311, 0.5666, 0.9504], ["O", 0.1608, 0.1688, 0.2997], ["O", 0.7406, 0.8538, 0.794], ["Y", 0.158, 0.7773, 0.4549], ["O", 0.449, 0.2352, 0.5638], ["O", 0.6822, 0.1823, 0.3477], ["O", 0.5312, 0.982, 0.7754], ["O", 0.2606, 0.6437, 0.5543], ["Al", 0.8501, 0.9592, 0.7735], ["O", 0.8861, 0.631, 0.4645], ["O", 0.7255, 0.3108, 0.9747], ["O", 0.6679, 0.4731, 0.3802], ["O", 0.746, 0.7873, 0.5585], ["Y", 0.8624, 0.7528, 0.9449], ["O", 0.9606, 0.1383, 0.4791], ["O", 0.3525, 0.0592, 0.6707], ["Y", 0.7656, 0.4765, 0.8727], ["Y", 0.9671, 0.0289, 0.0328], ["O", 0.991, 0.3638, 0.2543], ["O", 0.0362, 0.6971, 0.0349], ["O", 0.2134, 0.3866, 0.2053], ["O", 0.4472, 0.4368, 0.2999], ["O", 0.0078, 0.7806, 0.6031]]}, "run_times": ["r²SCAN and HSE06 on the channel's crystal in our DFT code (4 atoms): 11 s on 16 vCPUs (Intel Xeon).", "melt, quench and vibrations of the glass with PET-MAD, 6 runs (105 atoms): 1,989 to 2,184 s each on 4 vCPUs (AMD EPYC).", "r²SCAN relaxation of the glass in our DFT code, 6 runs (105 atoms): 94 to 702 s each on 16 vCPUs (AMD EPYC, Intel Xeon).", "levels of the glass in our DFT code, once with HSE06 and twice with dielectric-dependent PBE0, 6 runs (105 atoms): 182 to 399 s each on 16 vCPUs (AMD EPYC, Intel Xeon).", "melt and quench of the insulator on the channel with PET-MAD, 10 runs (287 atoms): 1,051 to 1,559 s each on 16 vCPUs (AMD EPYC).", "r²SCAN relaxation of the stack in our DFT code, 10 runs (377 atoms): 304 to 1,069 s each on 16 vCPUs (AMD EPYC, Intel Xeon)."]}